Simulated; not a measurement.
{"formula": "LaIrIn4Ga", "space_group": "P4/mmm", "property": "plasma frequency and Fermi velocity", "method": {"name": "r²SCAN", "program": "The DFT code and BoltzTraP2 26.3.1", "known_error": "In our tests on 28 metals, its plasma frequencies missed the measured ones by 13% in the median and were mostly too high, most of all in the magnets Fe and FeSn, at 1.7 and 2.6 times the measured."}, "notes": ["BoltzTraP2 interpolated the bands from 315 irreducible k-points. The sums over the Fermi surface are at 300 K, without spin–orbit coupling. The plasma frequency is Drude's, unscreened. All electrons are taken to have one mean free path λ, which isn't calculated. Correlations that make electrons heavier are left out."], "values": {"plasma_frequency_eV": 4.89, "rms_fermi_velocity_1e5_m_per_s": 8.09, "resistivity_times_mean_free_path_1e-16_ohm_m2": 17.4, "lowest_plasma_frequency_eV": 4.26, "highest_plasma_frequency_eV": 5.17, "resistivity_times_mean_free_path_along_best_axis_1e-16_ohm_m2": 15.5, "resistivity_times_mean_free_path_along_worst_axis_1e-16_ohm_m2": 22.8}, "structure": {"cell": {"a": 4.642, "c": 7.616}, "sites": [["La", "1a", 0, 0, 0], ["Ir", "1b", 0, 0, 0.5], ["In", "4i", 0, 0.5, 0.3045], ["Ga", "1c", 0.5, 0.5, 0]], "relaxed_in": "r²SCAN", "starting_structure": "a calculated one from the Open Quantum Materials Database"}, "ground_state": {"method": "r²SCAN", "program": "dft", "energy_above_hull_meV_per_atom": 54, "magnetic_order": "none"}, "notes_on_the_results": {"notes": ["The plasma frequency is 5.17 eV in the ab plane and 4.26 along c, with a root mean square of 4.89. On their own k-mesh, these sums have 0.33 states per eV and atom at the Fermi level.", "The resistivity times λ is 15.5 × 10⁻¹⁶ Ω m² in the ab plane and 22.8 along c, with a harmonic mean of 17.4."]}, "run_times": {"this_property": ["r²SCAN single point with band energies, 2 runs (7 atoms, 294 k-points): 15 s (bands at 56 k-points) and 17 s (bands at 128 k-points) on 4 vCPUs (AMD EPYC).", "r²SCAN single point with band energies, 3 runs (7 atoms, 294 k-points): from 9 s (bands at 315 k-points) to 14 s (bands at 320 k-points) on 16 vCPUs (AMD EPYC), summing to 34 s.", "BoltzTraP2, band interpolation and Boltzmann transport, 3 runs (7 atoms, 5 bands): from 8 s (128 irreducible k-points) to 10 s (315 irreducible k-points) on 4 vCPUs (AMD EPYC), summing to 27 s.", "Together these used 13 vCPU-minutes."]}}